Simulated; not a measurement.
{"formula": "NdMo6S8", "space_group": "R-3", "property": "plasma frequency and Fermi velocity", "method": {"name": "r²SCAN", "program": "Our DFT code and BoltzTraP2 26.3.1", "known_error": "In our tests on 28 metals, its plasma frequencies missed the measured ones by 13% in the median and were mostly too high, most of all in the magnets Fe and FeSn, at 1.7 and 2.6 times the measured."}, "notes": ["BoltzTraP2 interpolated the bands from 120 irreducible k-points. The sums over the Fermi surface are at 300 K, without spin–orbit coupling. The plasma frequency is Drude's, unscreened. All electrons are taken to have one mean free path λ, which isn't calculated. Correlations that make electrons heavier are left out.", "The remaining notes are on the crystal's structure and ground state.", "Nd is calculated as trivalent, with its 4f electrons held in the core, so their moment and levels are left out. Its PAW file is pslibrary's, regenerated with an added f projector that was set by agreement with VASP."], "values": {"plasma_frequency_eV": 1.43, "rms_fermi_velocity_1e5_m_per_s": 1.91, "resistivity_times_mean_free_path_1e-16_ohm_m2": 47.7, "lowest_plasma_frequency_eV": 1.08, "highest_plasma_frequency_eV": 1.95, "resistivity_times_mean_free_path_along_best_axis_1e-16_ohm_m2": 24.8, "resistivity_times_mean_free_path_along_worst_axis_1e-16_ohm_m2": 88.3}, "structure": {"cell": {"a": 9.166, "c": 11.486}, "sites": [["Nd", "3a", 0, 0, 0], ["Mo", "18f", 0.016, 0.1743, 0.4038], ["S", "6c", 0, 0, 0.2429], ["S", "18f", 0.0015, 0.3763, 0.2507]], "relaxed_in": "r²SCAN", "starting_structure": "a calculated one from the Materials Project"}, "ground_state": {"method": "r²SCAN", "program": "our DFT code", "energy_above_hull_meV_per_atom": 0, "magnetic_order_without_4f_moments": "none"}, "notes_on_the_results": {"notes": ["The plasma frequency is 1.08 eV in the ab plane and 1.95 along c, with a root mean square of 1.43. On their own k-mesh, these sums have 0.40 states per eV and atom at the Fermi level.", "The resistivity times λ is 88.3 × 10⁻¹⁶ Ω m² in the ab plane and 24.8 along c, with a harmonic mean of 47.7.", "The remaining notes are on the crystal's structure and ground state.", "The ground state's Fermi level lies about 0.2 eV below a gap of about 1.0 eV, with 1 hole between them for every 15 atoms."]}, "run_times": {"this_property": ["Our DFT code, r²SCAN single point with band energies, 3 runs (15 atoms, 196 k-points): from 10 s (bands at 46 k-points) to 22 s (bands at 320 k-points) on 16 vCPUs (AMD EPYC), summing to 44 s.", "BoltzTraP2, band interpolation and Boltzmann transport, 2 runs (15 atoms, 4 bands): 3 s (46 irreducible k-points) and 3 s (120 irreducible k-points) on 4 vCPUs (AMD EPYC).", "Together these used 12 vCPU-minutes."]}}